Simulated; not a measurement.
{"material": "amorphous Al₀.₈Ti₀.₂O₁.₆ on monolayer MoSe₂", "family": "amorphous insulators on monolayer channels", "design": {"channel": "MoSe2", "host": "Al", "guest": "Ti", "share": 0.2, "nitrogen": 0}, "what": "one periodic stack of amorphous Al₀.₈Ti₀.₂O₁.₆ and monolayer MoSe₂, with two interfaces", "formula": "Al44Mo12Ti11H8O92Se24", "method": "A stack is periodic, with one perfect trigonal prismatic sheet of 12 formula units between the two faces of a film of the insulator. The film was melted and quenched alone by the learned potential PET-MAD, with every mass set to 25 u, and four hydrogens on each face, which extra anions balance (two H₂O in an oxide). Restraints kept it within 21 Å, the anions apart, and each hydrogen on an anion near its face. That potential, with D3's dispersion, laid the sheet on the film and set the stack's height. Then r²SCAN+rVV10 relaxed its atoms for up to about eight steps at Γ, and r²SCAN at one other k-point lined up the sheet and the film's middle by the potentials at their atoms. The insulator's edges are medians over 6 cells of the glass alone, which PET-MAD quenched and r²SCAN relaxed. They are from PBE0 with 1/ε∞ of exact exchange, in one snapshot of PET-MAD's zero-point and 300 K vibrations. The sheet is cut from the 2H crystal, as r²SCAN+rVV10 relaxes that. Its edges are the free sheet's in HSE06, each moved as spin–orbit coupling moves r²SCAN's. The code is our DFT code, but for the crystal, the spin–orbit shifts and the glass's ε∞, which are VASP's.", "check_against_measurements": {"summary": "This method failed its check, against 20 barriers for holes by photoemission on MoS₂ and WS₂ of one or more layers. A change of insulator was 1.31 eV off (root mean square), where 0.5 was allowed and predicting no change gives 1.28. The values were 1.0 eV off, and the worst, one each of TiO₂ and ZnO, 2.5 eV. Three changes of channel on silica were 0.95 eV off, against 0.57. Six conduction edges by internal photoemission were from 0.4 eV too low to 1.4 eV too high. These figures are from before hydrogen was tethered to the anions in the melt. The channel's gap, which the barrier for electrons subtracts, is unchecked, as are the density, the permittivity and the bonds.", "properties": {}}, "caveats": ["The barriers rest on the dipoles of the film's faces, which the potential and the assumed amount of hydrogen set, and the standard errors leave that out. The potential feels no long-range field, and nothing keeps a film unpolarised. So a stack's barriers are for the film's middle, between faces whose own can differ by 2 eV. An insulator that is grown on a sheet may meet it quite differently, and its screening of the sheet's gap isn't included.", "A stack has a gap if r²SCAN gives it over 0.3 eV at its one k-point. The others are averaged in, and the mean is unsound if they are the majority.", "By our own rule, a cell is partly crystallised if its cations' strongest Bragg peak is over half a perfect crystal's. Glassy ones have 0.15 to 0.4 of it, and some lie between.", "The hybrid's gaps of these glasses can miss those of real films by about 2 eV either way. Silica's is 9.9 eV against a measured 8.9 (Afanas'ev and Stesmans, 2000).", "The quick quench leaves defects in some films, such as molecules of water, or silicon with under four anions."], "this_stack": {"electron_barrier_ev": 1.603, "hole_barrier_ev": 2.913, "r2scan_gap_at_one_k_point_ev": 1.939}, "mean_of_all_stacks": {"electron_barrier_ev": 1.258, "hole_barrier_ev": 3.256, "percent_with_a_gap": 100.0}, "partly_crystallised": false, "strongest_bragg_peak_of_the_cations": 0.255, "closest_pair_across_without_hydrogen": {"atoms": "Se–Ti", "angstrom": 2.67}, "hydrogens_on_no_anion": 0, "oxygens_with_two_or_more_hydrogens": 2, "quench_ps": 14.4, "structure_from_learned_potential": {"lattice_angstrom": [[11.46, 0.0, 0.0], [-5.73, 9.924, 0.0], [0.0, 0.0, 24.748]], "sites_fractional": [["Mo", 0.1999, 0.6919, 0.0607], ["Se", 0.8663, 0.3572, 0.9949], ["Se", 0.8651, 0.3572, 0.1284], ["Mo", 0.3662, 0.0254, 0.0594], ["Se", 0.0335, 0.6907, 0.994], ["Se", 0.0316, 0.693, 0.1265], ["Mo", 0.1988, 0.1933, 0.0597], ["Se", 0.865, 0.8612, 0.9942], ["Se", 0.8663, 0.8589, 0.1272], ["Mo", 0.3656, 0.5249, 0.0608], ["Se", 0.0311, 0.1925, 0.9936], ["Se", 0.0331, 0.1921, 0.128], ["Mo", 0.5323, 0.8579, 0.0605], ["Se", 0.199, 0.5248, 0.9939], ["Se", 0.1995, 0.5253, 0.1279], ["Mo", 0.5297, 0.3556, 0.0608], ["Se", 0.199, 0.0258, 0.9924], ["Se", 0.2004, 0.0277, 0.1249], ["Mo", 0.6989, 0.6925, 0.0604], ["Se", 0.366, 0.359, 0.9933], ["Se", 0.364, 0.3574, 0.1276], ["Mo", 0.8659, 0.0268, 0.0612], ["Se", 0.532, 0.6911, 0.9934], ["Se", 0.5329, 0.6919, 0.1275], ["Mo", 0.6984, 0.1912, 0.0612], ["Se", 0.3657, 0.8573, 0.993], ["Se", 0.3668, 0.8604, 0.1265], ["Mo", 0.867, 0.5237, 0.0612], ["Se", 0.5332, 0.1921, 0.9933], ["Se", 0.5303, 0.1902, 0.1276], ["Mo", 0.0326, 0.8594, 0.0594], ["Se", 0.6996, 0.5225, 0.996], ["Se", 0.6981, 0.5244, 0.1272], ["Mo", 0.0326, 0.3582, 0.0614], ["Se", 0.6987, 0.0254, 0.9939], ["Se", 0.6982, 0.0246, 0.1279], ["Al", 0.6783, 0.3059, 0.732], ["O", 0.6106, 0.2967, 0.5868], ["Al", 0.2472, 0.5601, 0.4673], ["Al", 0.0948, 0.6208, 0.2923], ["O", 0.0144, 0.9083, 0.3378], ["Al", 0.8075, 0.0162, 0.7976], ["O", 0.2919, 0.8779, 0.4166], ["O", 0.0816, 0.5269, 0.7024], ["Al", 0.5548, 0.0891, 0.3047], ["Al", 0.3445, 0.2677, 0.6129], ["O", 0.2888, 0.5325, 0.4009], ["Ti", 0.5671, 0.7141, 0.3849], ["O", 0.6923, 0.4603, 0.7178], ["O", 0.8082, 0.4104, 0.8702], ["O", 0.6498, 0.014, 0.2858], ["O", 0.4109, 0.1039, 0.4869], ["Al", 0.5362, 0.4706, 0.3252], ["O", 0.7384, 0.2539, 0.6778], ["O", 0.6251, 0.2247, 0.7957], ["Al", 0.9184, 0.8391, 0.862], ["O", 0.3431, 0.755, 0.6309], ["O", 0.5673, 0.4635, 0.8849], ["O", 0.1148, 0.9155, 0.2365], ["Al", 0.0596, 0.7733, 0.5742], ["O", 0.6517, 0.473, 0.3753], ["O", 0.4133, 0.3026, 0.675], ["O", 0.8546, 0.3975, 0.7601], ["O", 0.3433, 0.5149, 0.7157], ["O", 0.1837, 0.5389, 0.2976], ["Al", 0.9058, 0.8994, 0.3891], ["O", 0.8651, 0.3547, 0.5154], ["O", 0.5824, 0.7999, 0.6598], ["O", 0.5144, 0.0551, 0.377], ["O", 0.7273, 0.1163, 0.5892], ["O", 0.3828, 0.7015, 0.4988], ["Al", 0.6053, 0.5964, 0.7844], ["Al", 0.0381, 0.9942, 0.2758], ["Al", 0.3182, 0.7358, 0.5601], ["O", 0.7386, 0.7685, 0.3834], ["O", 0.6674, 0.2624, 0.3034], ["O", 0.401, 0.0155, 0.2716], ["Al", 0.3524, 0.2197, 0.5076], ["Ti", 0.1712, 0.6559, 0.7549], ["O", 0.2502, 0.4079, 0.492], ["O", 0.0328, 0.6588, 0.7869], ["O", 0.0413, 0.0886, 0.6368], ["O", 0.1589, 0.7859, 0.324], ["Ti", 0.7684, 0.4231, 0.3327], ["Al", 0.3879, 0.0607, 0.4178], ["O", 0.9531, 0.2463, 0.4458], ["Ti", 0.3818, 0.008, 0.5553], ["Al", 0.4349, 0.8762, 0.3896], ["O", 0.265, 0.4171, 0.8527], ["O", 0.3786, 0.3553, 0.3497], ["O", 0.8349, 0.9194, 0.8444], ["O", 0.9247, 0.9968, 0.452], ["O", 0.6758, 0.58, 0.6118], ["Ti", 0.1823, 0.0684, 0.802], ["O", 0.1589, 0.1767, 0.8575], ["O", 0.2042, 0.5497, 0.5621], ["O", 0.5143, 0.5669, 0.4305], ["O", 0.6421, 0.4747, 0.2743], ["O", 0.1721, 0.131, 0.4946], ["Al", 0.3129, 0.4688, 0.5629], ["Al", 0.3411, 0.4058, 0.4178], ["O", 0.8859, 0.9738, 0.2524], ["Al", 0.0474, 0.1101, 0.7105], ["Al", 0.4063, 0.6631, 0.6709], ["O", 0.2417, 0.5972, 0.8043], ["O", 0.0808, 0.5265, 0.4732], ["Al", 0.6207, 0.4422, 0.5629], ["Ti", 0.8287, 0.1826, 0.5326], ["Al", 0.3484, 0.5271, 0.7947], ["O", 0.8797, 0.0074, 0.7328], ["O", 0.4404, 0.5955, 0.6057], ["Ti", 0.748, 0.5268, 0.8794], ["O", 0.807, 0.8376, 0.6403], ["O", 0.031, 0.8574, 0.4323], ["Al", 0.2441, 0.8849, 0.2652], ["O", 0.6474, 0.802, 0.5387], ["Al", 0.0223, 0.4872, 0.5521], ["Al", 0.3499, 0.3587, 0.7244], ["O", 0.6552, 0.9096, 0.762], ["Al", 0.7259, 0.8618, 0.7057], ["O", 0.8419, 0.3963, 0.3936], ["O", 0.86, 0.6973, 0.9021], ["O", 0.0818, 0.918, 0.8413], ["Al", 0.4752, 0.0619, 0.7968], ["O", 0.0666, 0.8572, 0.6352], ["O", 0.4752, 0.9232, 0.5373], ["Al", 0.567, 0.8687, 0.498], ["O", 0.4841, 0.0385, 0.7262], ["O", 0.3468, 0.0997, 0.8067], ["Ti", 0.8234, 0.0674, 0.2894], ["O", 0.1594, 0.1545, 0.2897], ["O", 0.4664, 0.9246, 0.8283], ["O", 0.1946, 0.2234, 0.7487], ["Ti", 0.9457, 0.3623, 0.6839], ["O", 0.5571, 0.8521, 0.4265], ["Ti", 0.6312, 0.7258, 0.6012], ["O", 0.9212, 0.5273, 0.2938], ["Al", 0.597, 0.4701, 0.4429], ["O", 0.8483, 0.0305, 0.3628], ["Al", 0.1006, 0.2353, 0.4736], ["O", 0.9214, 0.2412, 0.2694], ["Ti", 0.3821, 0.9008, 0.684], ["Al", 0.0403, 0.9625, 0.485], ["Al", 0.9686, 0.9265, 0.6119], ["O", 0.2255, 0.3291, 0.607], ["Al", 0.8663, 0.565, 0.7614], ["O", 0.9968, 0.1918, 0.5423], ["Al", 0.0621, 0.8302, 0.7049], ["O", 0.0121, 0.2524, 0.6892], ["O", 0.3117, 0.1254, 0.5744], ["O", 0.7561, 0.5938, 0.8077], ["O", 0.4618, 0.0372, 0.6249], ["O", 0.4521, 0.4382, 0.7824], ["Al", 0.2313, 0.1961, 0.3517], ["O", 0.4924, 0.599, 0.3224], ["O", 0.8415, 0.1724, 0.8208], ["O", 0.676, 0.6863, 0.7236], ["O", 0.265, 0.0695, 0.3787], ["O", 0.6869, 0.5009, 0.5003], ["Al", 0.7952, 0.2918, 0.8214], ["O", 0.3913, 0.7641, 0.7293], ["O", 0.2286, 0.8348, 0.553], ["Al", 0.327, 0.5907, 0.3324], ["Al", 0.7382, 0.6059, 0.6792], ["O", 0.9898, 0.8746, 0.546], ["Al", 0.0493, 0.2431, 0.6133], ["O", 0.5092, 0.6717, 0.8105], ["O", 0.2121, 0.8269, 0.7138], ["O", 0.9783, 0.36, 0.6084], ["O", 0.0893, 0.9792, 0.7342], ["O", 0.4292, 0.3239, 0.45], ["Al", 0.1446, 0.8839, 0.3782], ["O", 0.9827, 0.6046, 0.5742], ["Al", 0.4963, 0.8162, 0.7908], ["O", 0.7209, 0.0467, 0.4822], ["O", 0.9051, 0.6788, 0.7049], ["Al", 0.6331, 0.1799, 0.621], ["O", 0.1837, 0.7252, 0.2312], ["O", 0.4327, 0.3771, 0.5553], ["O", 0.4268, 0.7646, 0.3424], ["Al", 0.8359, 0.0765, 0.4286], ["Al", 0.9314, 0.3922, 0.4474], ["O", 0.1748, 0.2546, 0.4074], ["H", 0.6186, 0.4229, 0.2417], ["H", 0.0595, 0.8464, 0.2107], ["H", 0.9015, 0.3134, 0.273], ["H", 0.2343, 0.6937, 0.211], ["H", 0.2149, 0.3037, 0.8541], ["H", 0.2021, 0.4422, 0.8668], ["H", 0.0699, 0.141, 0.8726], ["H", 0.4961, 0.3998, 0.8614]]}, "structure_after_r2scan": {"lattice_angstrom": [[11.46, 0.0, 0.0], [-5.73, 9.924, 0.0], [0.0, 0.0, 24.748]], "sites_fractional": [["Mo", 0.2265, 0.6953, 0.0557], ["Se", 0.8942, 0.3596, 0.9885], ["Se", 0.8926, 0.3618, 0.1233], ["Mo", 0.3929, 0.0277, 0.0546], ["Se", 0.0618, 0.6951, 0.988], ["Se", 0.0565, 0.6943, 0.1211], ["Mo", 0.2254, 0.195, 0.0551], ["Se", 0.8925, 0.8657, 0.9887], ["Se", 0.8924, 0.8614, 0.1226], ["Mo", 0.3938, 0.5285, 0.0554], ["Se", 0.058, 0.1949, 0.9887], ["Se", 0.06, 0.195, 0.1236], ["Mo", 0.5594, 0.8613, 0.0555], ["Se", 0.226, 0.5281, 0.9887], ["Se", 0.2273, 0.5289, 0.123], ["Mo", 0.5551, 0.3571, 0.0555], ["Se", 0.2257, 0.0284, 0.9872], ["Se", 0.2271, 0.0287, 0.1211], ["Mo", 0.7257, 0.6967, 0.055], ["Se", 0.3906, 0.3606, 0.9878], ["Se", 0.3913, 0.3605, 0.1229], ["Mo", 0.8924, 0.0295, 0.0565], ["Se", 0.559, 0.6956, 0.9876], ["Se", 0.56, 0.6952, 0.1228], ["Mo", 0.7258, 0.1951, 0.0558], ["Se", 0.3928, 0.8604, 0.9878], ["Se", 0.3934, 0.8625, 0.1224], ["Mo", 0.8937, 0.5267, 0.0547], ["Se", 0.5593, 0.1935, 0.9876], ["Se", 0.5576, 0.193, 0.1229], ["Mo", 0.0586, 0.8617, 0.0544], ["Se", 0.7224, 0.5242, 0.9905], ["Se", 0.725, 0.527, 0.1214], ["Mo", 0.0594, 0.3613, 0.0563], ["Se", 0.7261, 0.0287, 0.9885], ["Se", 0.7251, 0.0285, 0.1234], ["Al", 0.6748, 0.307, 0.7355], ["O", 0.6004, 0.2904, 0.5851], ["Al", 0.2403, 0.5586, 0.4684], ["Al", 0.0883, 0.6238, 0.293], ["O", 0.0066, 0.9112, 0.3389], ["Al", 0.8024, 0.0081, 0.8014], ["O", 0.2841, 0.8779, 0.4175], ["O", 0.075, 0.528, 0.7016], ["Al", 0.5455, 0.0898, 0.3056], ["Al", 0.335, 0.2645, 0.6143], ["O", 0.2818, 0.5318, 0.4019], ["Ti", 0.5597, 0.7135, 0.3868], ["O", 0.6918, 0.4655, 0.7276], ["O", 0.809, 0.4137, 0.8694], ["O", 0.6412, 0.017, 0.2849], ["O", 0.4015, 0.1011, 0.488], ["Al", 0.5311, 0.4725, 0.3268], ["O", 0.73, 0.2605, 0.6782], ["O", 0.6226, 0.2215, 0.7983], ["Al", 0.9058, 0.8069, 0.8456], ["O", 0.3382, 0.7542, 0.6326], ["O", 0.5887, 0.5129, 0.8675], ["O", 0.105, 0.9186, 0.2363], ["Al", 0.0504, 0.7706, 0.5732], ["O", 0.6444, 0.4729, 0.3776], ["O", 0.4098, 0.3016, 0.6755], ["O", 0.8525, 0.3932, 0.7618], ["O", 0.3342, 0.5117, 0.7155], ["O", 0.1782, 0.5426, 0.2983], ["Al", 0.897, 0.899, 0.3903], ["O", 0.8569, 0.3527, 0.5162], ["O", 0.5762, 0.7927, 0.6633], ["O", 0.5075, 0.0542, 0.3782], ["O", 0.7206, 0.1154, 0.5915], ["O", 0.376, 0.6979, 0.5013], ["Al", 0.6022, 0.5944, 0.7958], ["Al", 0.029, 0.9965, 0.2766], ["Al", 0.3097, 0.7324, 0.562], ["O", 0.731, 0.7648, 0.3864], ["O", 0.655, 0.2637, 0.3058], ["O", 0.3909, 0.0164, 0.2733], ["Al", 0.3442, 0.2175, 0.5091], ["Ti", 0.1678, 0.6539, 0.7557], ["O", 0.242, 0.4064, 0.4931], ["O", 0.0315, 0.6522, 0.7898], ["O", 0.024, 0.0841, 0.6363], ["O", 0.1486, 0.7878, 0.3246], ["Ti", 0.7608, 0.4239, 0.3344], ["Al", 0.3806, 0.061, 0.4185], ["O", 0.9451, 0.2455, 0.4459], ["Ti", 0.3734, 0.0056, 0.5563], ["Al", 0.4276, 0.8758, 0.3915], ["O", 0.2528, 0.4069, 0.8516], ["O", 0.3735, 0.3553, 0.3511], ["O", 0.8251, 0.8978, 0.8426], ["O", 0.9188, 0.9994, 0.4525], ["O", 0.6636, 0.571, 0.6177], ["Ti", 0.1762, 0.0647, 0.7979], ["O", 0.1435, 0.1649, 0.8531], ["O", 0.1948, 0.5467, 0.5641], ["O", 0.5058, 0.566, 0.4324], ["O", 0.6418, 0.4835, 0.2769], ["O", 0.1637, 0.1297, 0.4959], ["Al", 0.3041, 0.4659, 0.5643], ["Al", 0.3339, 0.4044, 0.4191], ["O", 0.8765, 0.9756, 0.2537], ["Al", 0.0375, 0.1096, 0.7104], ["Al", 0.3986, 0.6599, 0.6725], ["O", 0.2339, 0.591, 0.8045], ["O", 0.0739, 0.5248, 0.4742], ["Al", 0.6114, 0.4398, 0.5659], ["Ti", 0.8195, 0.1808, 0.5338], ["Al", 0.3419, 0.5231, 0.7947], ["O", 0.8726, 0.0048, 0.7351], ["O", 0.4326, 0.5944, 0.6062], ["Ti", 0.7644, 0.5386, 0.8839], ["O", 0.799, 0.8263, 0.6446], ["O", 0.022, 0.8563, 0.4333], ["Al", 0.2333, 0.8878, 0.2657], ["O", 0.6421, 0.8011, 0.5417], ["Al", 0.0137, 0.4851, 0.5531], ["Al", 0.3452, 0.3576, 0.7247], ["O", 0.6481, 0.9085, 0.7653], ["Al", 0.7181, 0.856, 0.7106], ["O", 0.8315, 0.3948, 0.3955], ["O", 0.8888, 0.7021, 0.9022], ["O", 0.0741, 0.9052, 0.8297], ["Al", 0.4696, 0.0605, 0.7978], ["O", 0.0602, 0.8546, 0.6341], ["O", 0.4683, 0.9223, 0.5387], ["Al", 0.5591, 0.8645, 0.5005], ["O", 0.4829, 0.0379, 0.7272], ["O", 0.3438, 0.1025, 0.8041], ["Ti", 0.8139, 0.0683, 0.2911], ["O", 0.1536, 0.1551, 0.2903], ["O", 0.4534, 0.9203, 0.8295], ["O", 0.1877, 0.2229, 0.7473], ["Ti", 0.9386, 0.3633, 0.6847], ["O", 0.5475, 0.8493, 0.429], ["Ti", 0.6234, 0.7202, 0.6041], ["O", 0.915, 0.5258, 0.2952], ["Al", 0.59, 0.4709, 0.4454], ["O", 0.8323, 0.0242, 0.3642], ["Al", 0.0918, 0.2331, 0.474], ["O", 0.9199, 0.2448, 0.2786], ["Ti", 0.3775, 0.8998, 0.6858], ["Al", 0.0315, 0.9614, 0.4861], ["Al", 0.9577, 0.921, 0.6132], ["O", 0.2159, 0.3256, 0.6084], ["Al", 0.8671, 0.5656, 0.7635], ["O", 0.9888, 0.1932, 0.5424], ["Al", 0.0584, 0.83, 0.7035], ["O", 0.0024, 0.2513, 0.6901], ["O", 0.3031, 0.1223, 0.5758], ["O", 0.7894, 0.6338, 0.8114], ["O", 0.4532, 0.0349, 0.6263], ["O", 0.4455, 0.4385, 0.7821], ["Al", 0.225, 0.1969, 0.3522], ["O", 0.4858, 0.5999, 0.3241], ["O", 0.8335, 0.1633, 0.8256], ["O", 0.6708, 0.6847, 0.7316], ["O", 0.2573, 0.0696, 0.3797], ["O", 0.6773, 0.5054, 0.5038], ["Al", 0.7929, 0.2867, 0.8232], ["O", 0.3853, 0.7623, 0.7309], ["O", 0.2206, 0.8311, 0.5534], ["Al", 0.3206, 0.5919, 0.3335], ["Al", 0.7318, 0.6083, 0.6851], ["O", 0.9777, 0.8709, 0.5464], ["Al", 0.0389, 0.2412, 0.6137], ["O", 0.4977, 0.6694, 0.8135], ["O", 0.207, 0.8267, 0.7154], ["O", 0.9694, 0.3585, 0.6093], ["O", 0.0852, 0.982, 0.7285], ["O", 0.4223, 0.3235, 0.452], ["Al", 0.1361, 0.8845, 0.3793], ["O", 0.9726, 0.6021, 0.5741], ["Al", 0.4886, 0.814, 0.7934], ["O", 0.713, 0.0443, 0.484], ["O", 0.9034, 0.6769, 0.7064], ["Al", 0.6242, 0.1785, 0.6223], ["O", 0.1774, 0.729, 0.232], ["O", 0.4233, 0.3747, 0.5571], ["O", 0.4207, 0.7653, 0.3442], ["Al", 0.8267, 0.0761, 0.4295], ["Al", 0.9239, 0.3913, 0.4482], ["O", 0.1679, 0.2539, 0.4082], ["H", 0.6277, 0.4468, 0.2411], ["H", 0.0476, 0.8489, 0.2111], ["H", 0.9169, 0.3272, 0.2806], ["H", 0.2323, 0.7004, 0.2132], ["H", 0.2019, 0.2955, 0.8523], ["H", 0.1903, 0.4323, 0.8659], ["H", 0.0828, 0.12, 0.8826], ["H", 0.5021, 0.4308, 0.8684]]}, "definitions": "The barrier for holes is the channel's valence edge less the insulator's, and that for electrons is the insulator's conduction edge less the channel's. By our own rule, the glass's valence edge passes over one filled level for every 20 anions, which in oxides usually puts it 0.2 to 0.7 eV under the highest, and with nitrogen can put it further. Its conduction edge passes over up to as many empty levels that are spread over fewer than ten atoms.", "run_times": ["r²SCAN and HSE06 on the channel in our DFT code, 2 runs (3 to 12 atoms): 10 to 58 s each on 16 vCPUs (AMD EPYC).", "melt, quench and vibrations of the glass with PET-MAD, 6 runs (117 atoms): 1,139 to 1,204 s each on 4 vCPUs (Intel Xeon).", "r²SCAN relaxation of the glass in our DFT code, 6 runs (117 atoms): 172 to 680 s each on 16 vCPUs (AMD EPYC, Intel Xeon).", "levels of the glass in our DFT code, once with HSE06 and twice with dielectric-dependent PBE0, 6 runs (117 atoms): 210 to 465 s each on 16 vCPUs (AMD EPYC).", "melt and quench of the film with PET-MAD, 16 runs (155 atoms): 1,010 to 2,825 s each on 4 vCPUs (AMD EPYC, Intel Xeon).", "relaxation of the sheet on the film with PET-MAD and D3, 16 runs (191 atoms): 685 to 983 s each on 4 vCPUs (AMD EPYC).", "r²SCAN+rVV10 relaxation of the stack in our DFT code, 16 runs (191 atoms): 87 to 249 s each on 16 vCPUs (AMD EPYC, Intel Xeon)."]}